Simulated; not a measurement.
{"formula": "LaCuMg2S4", "space_group": "Cmcm", "property": "a calculation that gave no result", "of": {"calculation": "band gap's change with temperature"}, "method": {"name": "the non-adiabatic theory of Allen, Heine and Cardona, with r²SCAN's electrons and harmonic phonons from displaced atoms in a supercell", "program": "VASP 6.6.1, and our DFT code for the ground state and the response to a field"}, "notes": ["The remaining notes are on the crystal's structure and ground state.", "r²SCAN puts Cu's and Ag's filled d levels too high, so such a compound's gap is typically 0.6 to 1.1 eV too narrow, and can close."], "structure": {"cell": {"a": 3.839, "b": 12.507, "c": 12.87}, "sites": [["La", "4c", 0, 0.1184, 0.25], ["Cu", "4c", 0, 0.8491, 0.25], ["Mg", "8f", 0, 0.3733, 0.0553], ["S", "4a", 0, 0, 0], ["S", "4c", 0, 0.4464, 0.25], ["S", "8f", 0, 0.2711, 0.6143]], "relaxed_in": "r²SCAN", "starting_structure": "a calculated one from the Alexandria database"}, "ground_state": {"method": "r²SCAN", "program": "our DFT code", "energy_above_hull_meV_per_atom": 42, "magnetic_order": "none"}, "notes_on_the_results": {"notes": ["In VASP's runs for the vibrations, its electrons didn't reach self-consistency within our tolerance and number of steps."]}, "run_times": {"this_calculation": ["Our DFT code, r²SCAN single point (16 atoms, 80 k-points): 20 s on 4 vCPUs (Intel Xeon).", "Our DFT code, r²SCAN DFPT permittivity and Born charges with their ground state (16 atoms, 80 k-points, 320-point k-mesh for the field's response in a reduced basis): 3.4 min on 16 vCPUs (Intel Xeon).", "The learned potential PET-MAD, relaxation, and quasi-harmonic phonons in supercells (16-atom unit cell): 3.1 min on 4 vCPUs (AMD EPYC).", "The learned potential PET-OMat, relaxation, and quasi-harmonic phonons in supercells (16-atom unit cell): 2.4 min on 4 vCPUs (AMD EPYC)."]}}